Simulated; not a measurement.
{"formula": "U2Pu3O10", "space_group": "C2/m", "property": "magnetic ground state among collinear orders", "method": {"name": "r²SCAN+U (U = 1 eV on uranium and 1 eV on Pu)", "program": "dft", "known_error": "Our tests don't give its error for the magnetic order of a compound of Np or Pu, and it can choose the wrong order, or give one to a crystal that really has none. Its competing phases and elements may have used any of our builds. Put on one zero, their energies agreed within 0.13 meV per atom in nine of ten, but about one magnetic run in fifty ended in another state."}, "notes": ["The moments are spins alone, and a site's is that within a sphere whose radius is about 0.4 of its atom's shortest bond.", "A label such as Pu1 counts that element's sites, in the structure's order.", "The values with spin–orbit coupling rest on a further run, with no atom moved and the spins started along c. All the others leave it out. A small change in an actinide's spin doesn't show that the coupling matters little.", "The moments on uranium and plutonium are the spins alone, without the orbital moment, which opposes the spin and is usually as large or larger. The real moments on uranium and plutonium, and their order, may be quite different, or they may vanish.", "In our tests on UO₂, CeO₂ and CeF₃, the gap in r²SCAN+U was about 1 to 3 eV too narrow (against the measured gaps in Chen and Kaltsoyannis, J. Phys. Chem. C 126, 11426, 2022; Lukens et al., Chemical Science, 2023; and Itoh et al., Journal of Luminescence, 2009)."], "caution": "Some of these results are doubtful; see the notes after them.", "structure": {"cell": {"a": 12.136, "b": 5.432, "c": 8.595, "beta": 134.99}, "sites": [["U", "4i", 0.2006, 0, 0.8003], ["Pu", "2a", 0, 0, 0], ["Pu", "4i", 0.3991, 0, 0.5997], ["O", "4h", 0, 0.2497, 0.5], ["O", "8j", 0.1014, 0.2507, 0.9021], ["O", "8j", 0.2002, 0.2524, 0.3009]], "relaxed_in": "r²SCAN+U (U = 1 eV on uranium and 1 eV on Pu)", "starting_structure": "a guess, made by putting other elements into another crystal's structure, and relaxing or resizing it with learned potentials"}, "values": {"magnetic_order": "ferromagnetic", "kind_of_order_is_decided_in_this_method": true, "net_moment_μB_per_formula_unit": 16.0, "magnetisation_T": 0.93, "site_moments_μB": {"U": 1.57, "Pu1": 3.82, "Pu2": 3.75, "O1": -0.04, "O2": -0.04, "O3": -0.04}, "with_spin_orbit": {"sizes_of_spin_moments_μB": {"U": 1.46, "Pu": 3.61}, "net_spin_moment_μB_per_formula_unit": 15.32}, "without_it_on_the_same_k_points": {"sizes_of_spin_moments_μB": {"U": 1.57, "Pu": 3.77}, "net_spin_moment_μB_per_formula_unit": 16.0}}, "ground_state": {"method": "r²SCAN+U", "program": "dft", "energy_above_hull_meV_per_atom": 5}, "notes_on_the_results": {"notes": ["By their coarse meshes of k-points, the list's energies can be several meV off.", "This is the lowest state found from 17 collinear starts. The list's distances and energies, per U or Pu atom, are from rougher runs with fewer k-points, on the structure relaxed from parallel spins. With the two compared states relaxed and with the full k-points, the best other state lies 6.3 meV per U or Pu atom higher. The list leaves out further states, from +14.7 up.", "An order of the f orbitals shifts atoms by up to 0.05 Å, which is averaged out in the structure that is given. Before that averaging, U has 8 O at 2.31 to 2.41 Å; Pu2 has 8 O at 2.32 to 2.40 Å.", "The electrons with a U may settle in several states, and this is the lowest that a search found in this cell. The orbitals with a U have less symmetry than the starting structure, and the atoms were free to follow."]}}